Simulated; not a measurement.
{"fragment": "Cl", "formula": "Cl", "face": "CoAl(110)", "about": "Part of a network of reactions for the thermal atomic layer deposition of CoAl on itself. The slab was cut from the crystal at rev-vdW-DF2's lattice (a = 2.839 Å), and is 6.2 Å thick, with its lowest 50% of atoms held and Al and Co outermost. It's the face that NiAl and RhAl have lowest in rev-vdW-DF2, and its surface energy is 5% above that of CoAl's own lowest, (210), at the middle of the film's range of chemical potentials. In rev-vdW-DF2's tests of this slab with Cl, CO and an adatom, a finer k-mesh than the energies' moved an energy of adsorption by up to 0.02 eV (0.8%), a wider cell (where the site was the same) by 0.006 eV (0.3%), and more held layers by 0.04 eV (1.9%), where the percentages are of those energies' mean size. The clean slab has no moment in rev-vdW-DF2, but r²SCAN+rVV10 has a magnetic state that is 41 meV an atom lower, which isn't used.", "method": "Plane-wave PAW DFT. rev-vdW-DF2 made the structures and vibrations, from starts that learned potentials proposed, and r²SCAN+rVV10, optB88-vdW and RPBE are single points on those structures. optB88-vdW is close kin to rev-vdW-DF2, so their agreement shows little, and RPBE has no dispersion, so it binds large fragments too weakly. A star marks what is adsorbed. Each fragment is alone in its cell on a clean face, where a film that grows is crowded and rough. Energies are electronic, with no zero-point energy unless they say so. The slab is Al32Co32, with its lowest 32 atoms held, in a cell of 0.91 nm² by 20 Å, with a dipole correction. Its k-mesh is 2×2 shifted for structures and 3×3 shifted for energies, which are extrapolated from a Gaussian smearing of 0.2 eV. Each energy had a search for lower electronic states. rev-vdW-DF2's also tested for a magnet, and the other methods have spin only where it found one. Free molecules and solids were relaxed in rev-vdW-DF2 too, in cells and meshes of their own, and each method has one cutoff for them and the slab. Atoms count as bonded within 1.22 times the sum of their covalent radii plus 0.1 Å, and hollows of different stacking aren't told apart. Wavenumbers are with the slab held still, so by the reduced mass the stretch of a bond to one of its atoms is too low, by up to about half where that atom is much the lighter.", "search": "The learned potential PET-MAD relaxed 32 starts, which were made by docking it at random sites. Another learned potential relaxed 48 more starts. DFT relaxed 3 of the proposed structures.", "known_errors": ["Against 9 binding energies of H, O and small molecules on Ru, Rh and Ir, derived from measurements, the mean absolute error was 0.33 eV (29% of the mean size) in rev-vdW-DF2, 0.49 (43%) in r²SCAN+rVV10, 0.33 (29%) in optB88-vdW and 0.29 (25%) in RPBE. In rev-vdW-DF2, all of them were too strong. RPBE's error is mostly that of NH₃ and two alkanes, which it binds too weakly or not at all. In rev-vdW-DF2, 7 differences between them of over 0.2 eV (0.61 on average) were 25% off, and 100% had the right sign. So rev-vdW-DF2 missed our pass mark (0.2 eV and 25%, with differences under 50% off and 85% right in sign). Trends between faces are barely tested. No measured case had a halogen, a precursor or a large ligand, or was on Mo or a compound.", "A random 75 early fragments were searched again, about three times as hard and from another seed. In rev-vdW-DF2 that found a state over 0.1 eV lower (3% of a mean formation energy) in 6 of them, by at most 0.8 eV. The larger ones among them had had about 50 to 65 starts on PET-MAD, where later ones have 112."], "adsorption_energy_eV": {"reaction": "Cl(g) → Cl*", "unpaired_electrons_in_the_gas": 1, "rev-vdW-DF2": -3.82, "r²SCAN+rVV10": -3.99, "optB88-vdW": -3.75, "RPBE": -3.24, "range": "0.75 eV, 20% of their mean size (0.24 eV without RPBE)", "signs": "agree"}, "formation_energy_eV": {"reaction": "HCl(g) → Cl* + 0.5 H2(g)", "rev-vdW-DF2": -1.54, "r²SCAN+rVV10": -1.72, "optB88-vdW": -1.55, "RPBE": -1.04, "range": "0.68 eV, 46% of their mean size (0.18 eV without RPBE)", "signs": "agree"}, "desorption": {"about": "Whole, by detailed balance with an ideal gas, assuming that every collision sticks with no barrier, on 15 sites a nm². It may react sooner. The adsorbate's atoms vibrate harmonically on a rigid slab, with imaginary modes and those under 50 cm⁻¹ raised to that, which understates the entropy of what is loosely bound.", "°C": [200, 300, 400], "rev-vdW-DF2_zero_point_change_on_adsorbing_eV": 0.03, "free_energy_of_adsorption_at_10_Pa_eV": {"rev-vdW-DF2": [-2.81, -2.6, -2.39], "r²SCAN+rVV10": [-2.98, -2.77, -2.56], "optB88-vdW": [-2.74, -2.53, -2.32], "RPBE": [-2.23, -2.02, -1.81]}, "log10_rate_constant_per_s": {"rev-vdW-DF2": [-25.8, -18.7, -13.8], "r²SCAN+rVV10": [-27.6, -20.3, -15.1], "optB88-vdW": [-25.0, -18.1, -13.3], "RPBE": [-19.6, -13.7, -9.5], "range": [8.0, 6.6, 5.6], "range_without_RPBE": [2.6, 2.2, 1.8]}}, "in_rev-vdW-DF2": {"bonded": "Cl to 1 Al and 2 Co", "bonds_to_the_slab_Å": {"Cl1–Co(s)": [2.34, 2.34], "Cl1–Al(s)": [2.4]}, "bader_charge_e": -0.66, "work_function_eV": {"clean": 5.0, "with_it": 4.96}, "d_band_centre_of_the_bonded_atoms_when_clean_eV": -0.72, "largest_move_of_a_slab_atom_Å": 0.15, "wavenumbers_cm-1": "122 137 229", "poses_and_their_eV_above_it_on_the_structures_mesh": [["Cl to 1 Al and 2 Co", 0.0], ["Cl to 2 Al and 1 Co", 0.29]], "structure_Å": "Cl1 0.00 0.00 1.70; Al(s) -1.36 0.96 -0.03; Co(s) -0.35 -1.40 -0.14; Co(s) 1.21 0.79 -0.14"}, "run_times": ["a search for a fragment's poses with the learned potential PET-MAD (65 atoms): 54 s on 16 vCPUs (AMD EPYC).", "relaxations with a learned potential, and not DFT (65 atoms): 4 s on one shared H100.", "rev-vdW-DF2 relaxation of a slab, 4 runs (64 to 65 atoms): 17 to 68 s each on 16 vCPUs (AMD EPYC).", "rev-vdW-DF2 single point on a slab, with a search for lower electronic states, 3 runs (64 to 65 atoms): 13 to 296 s each on 16 vCPUs (AMD EPYC).", "r²SCAN+rVV10 single point on a slab, with a search for lower electronic states, 2 runs (64 to 65 atoms): 79 to 135 s each on 16 vCPUs (AMD EPYC).", "optB88-vdW single point on a slab, with a search for lower electronic states, 2 runs (64 to 65 atoms): 28 to 32 s each on 16 vCPUs (AMD EPYC).", "RPBE single point on a slab, with a search for lower electronic states, 2 runs (64 to 65 atoms): 27 to 29 s each on 16 vCPUs (AMD EPYC).", "rev-vdW-DF2 force constants of an adsorbate by finite differences in the DFT code (65 atoms): 63 s on 16 vCPUs (AMD EPYC)."]}